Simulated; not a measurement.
{"formula": "SrLaPSe", "space_group": "R3m", "property": "band gap under pressure", "method": {"name": "r²SCAN+rVV10, from cells of slightly less and more volume with the shape and atoms relaxed, at 0 K", "program": "dft", "known_error": "In our tests of r²SCAN on nine mostly stiff crystals without moments, the gap's dE/d ln V was on average 1.0 eV from the measured one and its dE/dP 7 meV per GPa, though a soft crystal's error per GPa can be many times that."}, "notes": ["The remaining notes are on the crystal's structure and ground state.", "The gap in r²SCAN+rVV10 is typically 20 to 30% too narrow, by our tests."], "values": {"gap_slope_with_pressure_meV_per_GPa": -39.0, "gap_slope_with_log_volume_eV": 2.28, "least_direct_gap_slope_with_log_volume_eV": 2.43, "hydrostatic_bulk_modulus_GPa": 58.5}, "structure": {"cell": {"a": 4.346, "c": 21.43}, "sites": [["Sr", "3a", 0, 0, 0], ["La", "3a", 0, 0, 0.4901], ["P", "3a", 0, 0, 0.7523], ["Se", "3a", 0, 0, 0.2444]], "relaxed_in": "r²SCAN+rVV10", "starting_structure": "a calculated one from the Alexandria database"}, "ground_state": {"method": "r²SCAN+rVV10", "program": "dft", "energy_above_hull_meV_per_atom": 65, "band_gap_eV": 1.26, "magnetic_order": "none"}, "notes_on_the_results": {"notes": ["With 2% less and more volume (steps of 0.02 in ln V), and the shape and atoms relaxed, the pressure changes by +1.22 and −1.12 GPa, which is a bulk modulus of 58.5 GPa. Each 1% of volume changes a by 0.32% and c by 0.36%.", "The r²SCAN+rVV10 gap changes by −47 meV when squeezed and by +45 meV when stretched, so dE/d ln V is 2.28 eV and dE/dP is −39.0 meV per GPa.", "The least direct gap changes by −50 meV when squeezed and by +47 meV when stretched, so its dE/d ln V is 2.43 eV and its dE/dP is −41.6 meV per GPa."]}, "run_times": {"this_property": ["r²SCAN+rVV10 relaxation in a fixed cell, 5 runs (4 atoms, 392 k-points): from 22 s (1 step) to 53 s (4 steps) on 4 vCPUs (Intel Xeon), summing to 3.3 min.", "r²SCAN+rVV10 single point with band energies, 3 runs (4 atoms, 108 k-points, bands at 39 k-points): 14 s each on 4 vCPUs (Intel Xeon), summing to 42 s.", "Together these used 16 vCPU-minutes."]}}